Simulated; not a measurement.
{"formula": "C6H5Cl2NaO4S", "space_group": "P2_1/c", "property": "point defect", "of": {"defect": "S vacancy"}, "method": {"name": "r²SCAN+rVV10 supercell at one k-point, searched from several starting structures in PBEsol, corrected for its size, and set against HSE06's band edges", "program": "VASP 6.6.1, with our DFT code for the band edges and the permittivity, and pydefect 0.10.1 for the correction", "known_error": "Seven anion vacancies' levels were 0.6 eV from measured ones on average; formation energies were 0.5 eV off for Schottky and Frenkel pairs, nearly all in halides, and a like calculation of neutral oxygen vacancies was 0.8 eV off."}, "notes": ["Charges from +2 to −2 were calculated, in a supercell of 152 atoms whose images lie 10.8 Å apart. There, at one mean-value k-point, away from Γ, VASP relaxed 17 defect structures with PBEsol, and then, with r²SCAN+rVV10, the best at each charge that the defect held. A relaxation stops, often at its first step in the second functional, once it is predicted to gain under 4 meV more in the first or 8 meV in the second, and that gain is counted. One that runs out of steps may have up to 50 meV left. The size correction (after Kumagai and Oba) uses a static permittivity of 3.1 to 4.1 by axis.", "Each charge's spin was chosen at a k-point that splits degenerate levels, and in PBEsol unless another came close there, so a higher one may be the true one. Only the nearest neighbours are listed, so longer bonds may be left out.", "The remaining notes are on the crystal's structure and ground state.", "The gap in r²SCAN+rVV10 is typically 20 to 30% too narrow, by our tests."], "caution": "Some of these results are doubtful; see the notes after them.", "structure": {"cell": {"a": 16.934, "b": 5.42, "c": 10.642, "beta": 105.64}, "sites": [["Na", "4e", 0.0805, 0.1006, 0.2156], ["H", "4e", 0.0661, 0.1537, 0.9218], ["H", "4e", 0.0855, 0.5738, 0.3496], ["H", "4e", 0.2603, 0.6681, 0.7503], ["H", "4e", 0.408, 0.1355, 0.1158], ["H", "4e", 0.4781, 0.1091, 0.8074], ["C", "4e", 0.2534, 0.5332, 0.1156], ["C", "4e", 0.2933, 0.6824, 0.2198], ["C", "4e", 0.296, 0.162, 0.5784], ["C", "4e", 0.3739, 0.6306, 0.2869], ["C", "4e", 0.3766, 0.2117, 0.6466], ["C", "4e", 0.4159, 0.0665, 0.7522], ["O", "4e", 0.05, 0.0706, 0.8373], ["O", "4e", 0.1058, 0.1395, 0.5616], ["O", "4e", 0.1258, 0.6996, 0.6058], ["O", "4e", 0.1395, 0.63, 0.9012], ["S", "4e", 0.1472, 0.5872, 0.04], ["Cl", "4e", 0.2518, 0.1516, 0.9469], ["Cl", "4e", 0.4213, 0.6908, 0.9216]], "relaxed_in": "r²SCAN+rVV10", "starting_structure": "a measured one from the Crystallography Open Database"}, "values": {"stable_charges": null, "transition_levels": null, "formation_energy_with_fermi_level_at_valence_band_top_eV": null, "formation_energy_with_fermi_level_in_mid_gap_eV": null}, "ground_state": {"method": "r²SCAN+rVV10", "program": "our DFT code", "energy_above_hull_meV_per_atom": 225, "magnetic_order": "none"}, "notes_on_the_results": {"notes": ["The band edges are HSE06's, by our DFT code, 4.8 eV apart. Aligned by the mean electrostatic potential, HSE06's valence-band top lies 0.43 eV below r²SCAN+rVV10's, and its conduction-band bottom 0.38 eV above r²SCAN+rVV10's, whose gap is 3.99 eV with the supercell's settings. Unless it is said below, a deep level stays put while those edges move, so its depth changes by that edge's shift.", "The defect's levels aren't settled, since at a charge of +2, +1, 0, −1 and −2 a run didn't finish or didn't settle.", "The study goes on without counting those runs of the defect, so none of the numbers below is settled. That leaves no calculated state at a charge of +2, −1 and −2, though one there may be stable. It may lie far lower, so any formation energy below may be far too high, and any charge beyond those that were calculated is a guess. As the Fermi level rises through the gap, the defect's charge goes from +1 to 0. (+1/0) lies 1.25 eV above the valence-band top and 3.54 eV below the conduction-band bottom.", "At a charge of 0, with two unpaired electrons and 86% of the atoms' spin on two O, one O atom nearby moves 2.5 Å, into the empty site, and then has 1 C at 1.29 Å, while one other O atom moves 2.2 Å, and 4 atoms have between them formed 1 O–O bond of 1.24 Å and 1 C–O bond of 1.29 Å. At a charge of +1, with one unpaired electron and 65% of the atoms' spin on two O, one O atom nearby moves 2.4 Å, into the empty site, and then has 1 C at 1.26 Å, while one other O atom moves 2.4 Å, and 4 atoms have between them formed 1 O–O bond of 1.23 Å and 1 C–O bond of 1.26 Å.", "Formation energy, not settled: 5.14 eV with the Fermi level in mid-gap (3.88 eV at the valence-band top and 5.14 eV at the conduction-band bottom), with a chemical potential, counted from the element at 0 K, of 0.00 eV for S, in equilibrium with elemental S, solid (H₃O)Cl from the Materials Project and solid (H₃O)Cl·2H₂O from the Materials Project. By these energies the crystal can't form from Cl₂, H₂ and O₂ at 1000 K and 1 bar (−1.20 eV for Cl, −0.71 eV for H and −1.10 eV for O), so, of the growths that its competing phases allow, the one that needs the least of those gases is taken, whether or not it is the best. These energies put the crystal 225 meV per atom above its competing phases of other formulas, so it is taken as level with them, which narrows the chemical potentials' range or fixes them.", "At a charge of +1 the defect can capture an electron from the conduction-band bottom, which frees 3.54 eV. Its luminescence isn't settled, since its levels aren't, so these numbers are only for information. The atoms then move, by 6.2 amu^½ Å in mass-weighted distance, and give 0.42 eV to phonons, so the emission peaks at 3.13 eV. Of that relaxation, 0.16 eV is the correction for the cell's size, mostly for the ions' polarisation beyond it. The motion and its forces are only those within the cell. By the forces that set off that motion, the phonons' mean energy is 107 meV, and so the Huang–Rhys factor is 3.9. That makes the band 0.50 eV wide at half its height in the cold, and 0.50 eV at 300 K. The two states' parabolas cross 5.9 eV up, which is the classical barrier to capture without light. Any error in HSE06's gap passes into these energies.", "At a charge of +2, +1, 0, −1 and −2 at least one starting structure didn't settle, or rearranged the whole cell, and is left out."]}, "run_times": {"this_property": ["Our DFT code, r²SCAN single point, 2 runs (76 atoms): 11 s (15 k-points) and 25 s (48 k-points) on 16 vCPUs (AMD EPYC).", "Our DFT code, r²SCAN single point with band energies, 7 runs (76 atoms): from 18 s (15 k-points, bands at 18 k-points) to 39 s (15 k-points, bands at 48 k-points) on 16 vCPUs (AMD EPYC), summing to 3.2 min.", "Our DFT code, HSE06 single point with band energies (76 atoms, 8 k-points, bands at 1 k-point): 4.8 min on 32 vCPUs (AMD EPYC).", "Our DFT code, r²SCAN DFPT Γ-point phonons, permittivity and Born charges with their ground state (76 atoms, 15 k-points, further k-points of its own for the field's response): 4.4 min on 16 vCPUs (AMD EPYC).", "pydefect, finite-size charge corrections, 5 runs: 2 to 3 s each on 4 vCPUs, summing to 11 s.", "Its runs, timed or not, include those on the perfect crystal, and any on an element, but not those behind its hull of competing phases."]}}